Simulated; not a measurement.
{"formula": "Pb2Y2O7", "space_group": "Fd-3m", "property": "effective masses", "method": {"name": "r²SCAN without spin–orbit coupling or phonons, as the bare bands' conductivity masses, averaged over each edge's carriers at 300 K", "program": "The DFT code and BoltzTraP2 26.3.1", "known_error": "In our tests against HSE06 with spin–orbit coupling, r²SCAN's mean masses were 8% off for the electrons of 12 semiconductors and 13% off for the holes of nine, which were mostly too light."}, "notes": ["The distance to the next band is the least at one k-point, among the states within 0.1 eV of the edge.", "Spin–orbit coupling on its heavy atoms can change the masses markedly.", "Spin–orbit coupling splits a degenerate valence top, and in our tests on nine cubic crystals made the holes' density-of-states mass 1.8 times lighter.", "The remaining notes are on the crystal's structure and ground state.", "The gap in r²SCAN is typically 20 to 30% too narrow, by our tests."], "values": {"electron_mass_mₑ": 0.35, "electron_density_of_states_mass_mₑ": 0.34, "effective_density_of_conduction_states_at_300_K_per_cm3": 5e+18, "conduction_bottom_at": "Γ", "distance_to_the_next_conduction_band_eV": 2.1, "hole_mass_mₑ": 2.2, "hole_density_of_states_mass_mₑ": 5.5, "effective_density_of_valence_states_at_300_K_per_cm3": 3.2e+20, "valence_top_at": "Γ", "distance_to_the_next_valence_band_eV": 0.0}, "structure": {"origin_choice": 2, "cell": {"a": 10.664}, "sites": [["Pb", "16c", 0, 0, 0], ["Y", "16d", 0.5, 0.5, 0.5], ["O", "8b", 0.375, 0.375, 0.375], ["O", "48f", 0.3477, 0.125, 0.125]], "relaxed_in": "r²SCAN", "starting_structure": "a calculated one from the Materials Project"}, "ground_state": {"method": "r²SCAN", "program": "dft", "energy_above_hull_meV_per_atom": 0, "magnetic_order": "none"}, "notes_on_the_results": {"notes": ["Three bands meet at the valence top, to within 5 meV."]}, "run_times": {"this_property": ["r²SCAN single point with band energies (22 atoms, 3×3×3 k-mesh, bands at 16 k-points): 20 s on 4 vCPUs (Intel Xeon).", "r²SCAN single point with band energies, 5 runs (22 atoms, 3×3×3 k-mesh): from 7 s (bands at 40 k-points) to 29 s (bands at 320 k-points) on 16 vCPUs (Intel Xeon), summing to 90 s.", "BoltzTraP2, band interpolation and Boltzmann transport (22 atoms, 5 bands, 205 irreducible k-points): 6 s on 4 vCPUs (AMD EPYC).", "Together these used 26 vCPU-minutes."]}}